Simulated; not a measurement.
{"property": "adsorption energy", "adsorbate": "O2", "adsorbate_name": "oxygen", "adsorbate_formula": "O2", "surface": "bare TiN(100)", "series": ["Adsorption of light diatomic gases on bare TiN(100), changing the molecule", "Adsorption of oxidants on bare TiN(100), changing the oxidant", "Adsorption of O2 on the bare (100) faces of cubic nitrides and carbides, changing the compound", "Adsorption of O2 on the metals, nitrides and oxides that meet in selective deposition, changing the surface"], "definition": "The energy of the slab with one adsorbate, less those of the relaxed clean slab and the free adsorbate, so that a negative one means binding. It has no zero-point, thermal or spin–orbit term.", "method": "Plane-wave PAW DFT, with a dipole correction and Gaussian smearing of 0.2 eV, extrapolated to none. r²SCAN+rVV10 relaxed the slabs at a cutoff of 570 eV with a shifted 2×2 mesh, and their energies are single points with a Γ-centred 3×3 mesh. rev-vdW-DF2, vdW-DF2 and RPBE each relaxed the lowest structure and its references again, with no search of its own (so a looser form may be lower in it) and with the slab scaled to its own lattice, at 510 eV (570 for vdW-DF2). The free adsorbate is in a box, at Γ with 0.01 eV of smearing. The DFT code's cutoffs are the middle of a smooth edge, and its single points have its search for lower electronic states. The slab's runs have no spin, and that with the adsorbate was tested for a magnetic state.", "slab": "The slab was cut from the bulk crystal, with 4 atomic layers. The lowest 2 are held at the bulk's places. Its cell has 52 Ti and 52 N, and one adsorbate on one side, which is 0.86 per nm².", "search": "The learned potential PET-MAD with D3 and another learned potential proposed poses from 208 starts and 24 further moves. DFT took a few steps in 3 trials, and went on to relax 2. The search was for the whole molecule, and didn't look for its reactions, whose products may lie much lower. Starts were put in contact, so a barrier may lie between the gas and a structure here.", "known_errors": "Against 5 measured energies of small molecules on RuO₂, IrO₂ and TiN, r²SCAN+rVV10 failed our check. It missed them by 0.47 eV on average (41% of their mean), mostly binding too strongly. The other methods' errors in the energies were 31% in rev-vdW-DF2, 17% in vdW-DF2 and 36% in RPBE. Against the RPA on its own structures, on Cu, Ru, Mo and TiN, r²SCAN+rVV10 bound molecules more strongly by 0.42 eV on average (44%, in 38 cases), and atoms and radicals by 0.45 eV (12%, in 17). rev-vdW-DF2 did so by 21% and 13%. In 70 random cases, two searches that were at least as thorough as this one differed by over 0.05 eV in five (by up to 1.2 eV, or about 50%), and in a sixth only one of them found a minimum with the molecule whole. So a lower structure is missed in a few per cent or more. In 25 cases, 1.3 to 2 times the area moved the energy by 0.02 eV on average (1%), and 0.19 at most. On ten metallic faces two more held layers moved CO's and O's energies by 0.06 eV on average (2%), and by 0.13 at most. ", "adsorption_energy_eV": {"r²SCAN+rVV10": -3.21, "rev-vdW-DF2": -3.04, "vdW-DF2": -3.3, "RPBE": -2.39}, "agreement": "The 4 functionals agree on the sign. They span 0.91 eV, or 28% of r²SCAN+rVV10's value.", "log10_of_the_desorption_rate_per_s": {"about": "Only an estimate, which takes the binding energy for the barrier. Its prefactor of 1e15 per second is assumed, and could be off by two or three powers of ten. Each 0.1 eV of error in the energy is about another, and r²SCAN+rVV10 mostly binds too strongly, so the true rate is probably higher, and may lie outside the range. A reaction may come first.", "150 °C": {"r²SCAN+rVV10": -23, "range_over_the_functionals": [-24, -13]}, "300 °C": {"r²SCAN+rVV10": -13, "range_over_the_functionals": [-14, -6]}}, "in_r²SCAN+rVV10": {"geometry": {"about": "A bond here is a distance within 0.4 Å of the sum of two covalent radii, or 0.3 Å with H.", "binding": "2 of its O are each bonded to 1 Ti of the surface.", "bonds_to_the_surface": {"adsorbate O to surface Ti (which had 5 N among its neighbours)": {"ang": [1.91, 1.91], "bond_index_ICOBI": [0.84, 0.84]}}, "height_of_its_lowest_O_over_the_outermost_N_and_Ti_ang": 1.95, "its_most_changed_bonds_free_and_adsorbed_ang": {"O–O": [[1.205, 1.413]]}, "largest_move_in_the_slab_but_for_H_ang": {"Ti": 0.28}, "shortest_distance_to_its_periodic_images_ang": 9.62}, "parts_of_the_energy_eV": {"straining_the_slab": 1.28, "straining_the_adsorbate": 1.07, "joining_the_two_in_those_shapes": -5.56}, "rVV10's_term_within_the_whole_eV": -0.14, "bader_charges_e": {"net_on_the_adsorbate's_atoms": -1.11, "at_its_closest_bonds_before_and_after": {"adsorbate O": [0.0, -0.55], "surface Ti (which had 5 N among its neighbours)": [1.84, 2.0]}}, "dipole_of_the_free_adsorbate_debye": 0.0, "work_function_clean_and_covered_eV": [2.78, 3.59], "d_band_centre_of_the_clean_site_from_the_fermi_level_eV": {"Ti": 0.83}, "moments_muB": {"free_adsorbate": 2.0, "clean_slab": 0.0, "slab_with_the_adsorbate": 0.0, "of_which_on_the_adsorbate_by_hirshfeld": 0.0}, "vibrations": {"about": "Harmonic and unscaled. The slab is fixed but for atoms bonded to the adsorbate (unless 6.5 or more times as heavy as their partner), so some modes are partly the slab's. The zero-point change is with all of it fixed. The adsorbed list has only modes with over 12% of their kinetic energy on the adsorbate. Modes against the surface are rough, and those under 100 cm⁻¹ aren't listed.", "free_per_cm": [1627], "adsorbed_per_cm": [888, 541, 453, 322, 321, 265, 207, 169, 154], "change_of_zero_point_energy_on_adsorption_eV": 0.06}, "other_relaxed_structures": [{"binding": "2 of its O are each bonded to 1 Ti of the surface. Within the slab 1 Ti–N bond opened.", "closest_bonds": ["adsorbate O to surface Ti (which had 5 N among its neighbours), 1.86 Å", "adsorbate O to surface Ti (which had 5 N among its neighbours), 1.86 Å"], "energy_from_the_same_zero_eV": -3.07}], "structure": {"about": "In Å, from the slab's nearest atom, with z along the outward normal.", "cell_ang": [[10.77, 0.0, 0.0], [0.0, 10.77, 0.0], [0.0, 0.0, 23.0]], "adsorbate": ["O 1.20 1.80 1.76", "O 0.42 0.62 1.76"], "nearest_atoms_of_the_slab": ["Ti 0.00 0.00 0.00", "Ti 1.61 2.42 0.00", "N 2.10 0.35 -0.27", "N -0.48 2.07 -0.26", "N 1.21 4.52 -0.12", "N 0.40 -2.10 -0.12", "N 3.70 2.86 -0.12", "N -2.09 -0.44 -0.12", "Ti 2.47 -1.70 -0.28", "Ti 4.13 0.79 -0.29", "Ti -0.86 4.12 -0.28", "Ti -2.52 1.63 -0.29"]}}, "as_the_other_functionals_relaxed_it": {"rev-vdW-DF2": {"lattice_longer_by_percent": 0.1, "bond_from_its_O_to_Ti_ang": 1.93}, "vdW-DF2": {"lattice_longer_by_percent": 2.5, "bond_from_its_O_to_Ti_ang": 1.94}, "RPBE": {"lattice_longer_by_percent": 1.2, "bond_from_its_O_to_Ti_ang": 1.95}}, "orbital_levels_from_the_vacuum_eV": {"about": "An empty level within 1.2 eV of the vacuum is left out.", "r²SCAN+rVV10": {"free_adsorbate": {"highest_filled": -7.38, "lowest_empty": -3.94}}}, "runs_below": "They are those on the slab with its adsorbate, and any that ran out of memory. The references' had like inputs, and are left out with their warnings. The first steps were stopped after six on purpose, which the DFT code can call a failure.", "run_times": ["relaxations with a learned potential, and not DFT (106 atoms): 11 s on one shared H100.", "search for poses with the learned potential PET-MAD-S 1.6.0 and D3 (106 atoms): 770 s on 16 vCPUs (AMD EPYC).", "r²SCAN+rVV10 first steps from several poses in the DFT code (106 atoms): 1,541 s on 8 vCPUs (Intel Xeon).", "r²SCAN+rVV10 forces at displaced structures, for vibrations, in the DFT code (106 atoms): 2,393 s on 8 vCPUs (AMD EPYC).", "r²SCAN+rVV10 single point (106 atoms): 1,089 s on 16 vCPUs (AMD EPYC).", "r²SCAN+rVV10 single point (106 atoms): 546 s on 8 vCPUs (AMD EPYC).", "rev-vdW-DF2 relaxation (106 atoms): 141 s on 8 vCPUs (AMD EPYC).", "rev-vdW-DF2 single point (106 atoms): 129 s on 8 vCPUs (AMD EPYC).", "vdW-DF2 relaxation (106 atoms): 190 s on 8 vCPUs (AMD EPYC).", "vdW-DF2 single point (106 atoms): 186 s on 8 vCPUs (AMD EPYC).", "RPBE relaxation (106 atoms): 120 s on 8 vCPUs (AMD EPYC).", "RPBE single point (106 atoms): 112 s on 8 vCPUs (AMD EPYC)."]}